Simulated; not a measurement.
{"formula": "MnTa3(PO4)6", "space_group": "P1", "property": "band gap", "method": {"name": "HSE06, without phonons or spin–orbit coupling, but for the values that name the coupling", "program": "dft", "known_error": "In our tests on 44 magnetic insulators of 3d metals, HSE06 missed the measured gap, mostly an edge of absorption, by 0.7 eV on average, and was usually too wide."}, "notes": ["The least direct gap is taken within one spin.", "HSE06's band edges were sought on its k-mesh, at points where the ground state's bands lie at or near their edges, and where its own levels pointed to a narrower gap. So a place that symmetry doesn't fix is usually taken from those bands, and is only rough.", "Excitations within a partly filled d shell can absorb light far below this gap.", "That is with the moments along c, and is only an estimate, since a magnet's band edges may be other states in the two methods.", "Coordinates of k are in the reciprocal axes of the conventional cell.", "The remaining notes are on the crystal's structure and ground state.", "r²SCAN+U can choose the wrong magnetic order, or give one to a crystal that really has none.", "With a U, an order of the d orbitals can distort a crystal far more than it really does."], "caution": "The crystal's structure or ground state is in some doubt; see the notes after the results.", "structure": {"cell": {"a": 8.564, "b": 8.609, "c": 8.881, "alpha": 90.75, "beta": 118.04, "gamma": 119.62}, "sites": [["Mn", "1a", 0, 0, 0], ["Ta", "1a", 0.4223, 0.7106, 0.1376], ["Ta", "1a", 0.4279, 0.2131, 0.6456], ["Ta", "1a", 0.994, 0.4969, 0.4938], ["P", "1a", 0.2038, 0.8223, 0.3146], ["P", "1a", 0.2055, 0.8906, 0.823], ["P", "1a", 0.4881, 0.3808, 0.311], ["P", "1a", 0.4964, 0.6107, 0.8161], ["P", "1a", 0.9292, 0.3204, 0.8211], ["P", "1a", 0.93, 0.1045, 0.308], ["O", "1a", 0.0434, 0.8916, 0.8474], ["O", "1a", 0.0459, 0.8399, 0.1591], ["O", "1a", 0.082, 0.6379, 0.3487], ["O", "1a", 0.0854, 0.7288, 0.6521], ["O", "1a", 0.1132, 0.505, 0.9817], ["O", "1a", 0.1255, 0.1358, 0.4805], ["O", "1a", 0.2848, 0.5585, 0.6462], ["O", "1a", 0.3195, 0.2066, 0.1519], ["O", "1a", 0.3431, 0.074, 0.7952], ["O", "1a", 0.3449, 0.9855, 0.4909], ["O", "1a", 0.3618, 0.8647, 0.9824], ["O", "1a", 0.3634, 0.8122, 0.2854], ["O", "1a", 0.4683, 0.5495, 0.2817], ["O", "1a", 0.4676, 0.6095, 0.9753], ["O", "1a", 0.4936, 0.3529, 0.4842], ["O", "1a", 0.5118, 0.442, 0.7907], ["O", "1a", 0.6803, 0.7925, 0.8424], ["O", "1a", 0.7101, 0.4461, 0.3486], ["O", "1a", 0.7178, 0.2771, 0.7951], ["O", "1a", 0.7289, 0.9186, 0.2735], ["O", "1a", 0.9054, 0.2644, 0.3435], ["O", "1a", 0.919, 0.3635, 0.6497], ["O", "1a", 0.9517, 0.1085, 0.1485], ["O", "1a", 0.9535, 0.1617, 0.8423]], "relaxed_in": "r²SCAN+U (U = 1.7 eV on Mn)", "starting_structure": "a guess, made by putting other elements into another crystal's structure, and relaxing or resizing it with learned potentials"}, "values": {"band_gap_eV": 3.04, "gap_type": "indirect", "valence_top_at": "zone-boundary point k = (0, 0, 0.5)", "conduction_bottom_at": "Γ", "least_direct_gap_eV": 3.09, "least_direct_gap_at": "near k = (0.27, −0.2, 0.2)", "band_gap_with_spin_orbit_eV": 3.04, "sizes_of_the_largest_moments_within_atomic_spheres_μB": {"Mn": 3.34}}, "ground_state": {"method": "r²SCAN+U", "program": "dft", "energy_above_hull_meV_per_atom": 0, "band_gap_eV": 1.4, "band_gap_with_spin_orbit_eV": 1.4, "magnetic_order": "ferromagnetic", "kind_of_order_is_decided_in_this_method": false}, "notes_on_the_results": {"notes": ["Both edges belong to the majority spin.", "Spin–orbit coupling doesn't change the gap in r²SCAN+U on this structure, and so is taken not to change HSE06's.", "The remaining notes are on the crystal's structure and ground state.", "The crystal's relaxation began in space group R3 with 34 atoms in the primitive cell, and didn't keep that symmetry.", "The magnetic order is undecided, since the lowest states are too close to rank with confidence. The spins lie 8.6 Å or more apart and hardly couple, so they would be paramagnetic at all but the lowest temperatures.", "The gap depends on the order: in r²SCAN+U and on the same k-points, another state, with opposed spins and no net moment, has a gap that is 0.08 eV wider."]}, "run_times": {"this_property": ["HSE06 single point with band energies (34 atoms, 3×3×3 k-mesh, bands at 11 k-points, spin-polarised): 2.7 min on 32 vCPUs (AMD EPYC)."]}}